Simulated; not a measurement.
{"formula": "Ni2PdPt5", "space_group": "P1", "property": "relaxed structure and formation energy", "method": {"name": "r²SCAN", "program": "dft", "known_error": "On magnetic metals in our tests, it missed measured formation enthalpies by 0.08 eV per atom and volumes by 2% on average. Its competing phases and elements may have used any of our builds. Put on one zero, their energies agreed within 0.13 meV per atom in nine of ten, but about one magnetic run in fifty ended in another state."}, "notes": ["A learned potential took the relaxation's first steps, and DFT finished it. No distortion of lower symmetry was looked for, except any that an order of spins or orbitals brings, so the crystal may be unstable against one.", "The values with spin–orbit coupling rest on a further run, with no atom moved and the spins started along c. All the others leave it out.", "The hull is built from a list of measured and predicted phases of these elements, in the same method. Most of those were relaxed by a learned potential and then loosely by DFT, which in a few left the potential's cell as it was.", "In our tests the cohesive energies of 22 transition metals missed by 0.4 eV per atom on average, and a compound carries its elements' errors in proportion.", "The states at the Fermi level are averaged over about 0.1 eV.", "A label such as Ni1 counts that element's sites, in the structure's order.", "The formation energy is relative to ferromagnetic fcc Ni, fcc Pd (ferromagnetic in r²SCAN, unlike the real metal; the moments lower that metal by about 10 meV per Pd atom) and fcc Pt.", "Our list of phases has no other structure of this formula, so none was compared.", "r²SCAN can give a metal moments that are too large, or that the real one lacks, and can choose the wrong order."], "values": {"formation_energy_eV_per_atom": -0.021, "energy_above_hull_meV_per_atom": 89, "cohesive_energy_eV_per_atom": 5.25, "band_gap_eV": 0.0, "states_at_fermi_level_per_eV_per_atom": 1.01, "unenhanced_sommerfeld_coefficient_mJ_per_K2_per_mol_of_atoms": 2.39, "density_g_per_cm3": 17.25, "volume_Å3_per_atom": 14.43, "magnetic_order": "ferromagnetic", "kind_of_order_is_decided_in_this_method": true, "net_moment_μB_per_formula_unit": 3.97, "formation_energy_with_spin_orbit_eV_per_atom": -0.016, "band_gap_with_spin_orbit_eV": 0.0, "states_at_fermi_level_with_spin_orbit_per_eV_per_atom": 1.03, "dimensions_of_bonding": 3, "is_polar": true, "nearest_neighbours_Å": {"Ni–Pt": 2.65, "Pd–Pt": 2.71, "Pt–Pt": 2.71}, "neighbours": {"Ni1": "8 Pt at 2.66 to 2.78 Å, 2 Ni at 2.70 and 2.75 Å and 2 Pd at 2.72 and 2.78 Å [anticuboctahedron]", "Ni2": "9 Pt at 2.65 to 2.80 Å, 2 Ni at 2.70 and 2.75 Å and 1 Pd at 2.72 Å [anticuboctahedron]", "Pd": "9 Pt at 2.71 to 2.80 Å and 3 Ni (2 at 2.72 and 1 at 2.78 Å) [anticuboctahedron]", "Pt1 and Pt5": "7 Pt at 2.71 to 2.79 Å, 3 Ni at 2.71 to 2.80 Å and 2 Pd at 2.71 to 2.72 Å [anticuboctahedron]", "Pt2": "4 Ni at 2.65 to 2.79 Å, 6 Pt at 2.72 to 2.78 Å and 2 Pd at 2.75 and 2.78 Å [anticuboctahedron]", "Pt3": "4 Ni (1 at 2.67, 1 at 2.68 and 2 at 2.73 Å), 7 Pt at 2.72 to 2.79 Å and 1 Pd at 2.80 Å [anticuboctahedron]", "Pt4": "2 Pd at 2.71 and 2.72 Å, 7 Pt at 2.71 to 2.76 Å and 3 Ni (1 at 2.72, 1 at 2.73 and 1 at 2.78 Å) [anticuboctahedron]"}, "lowest_mixture_of_other_formulas": [{"formula": "NiPdPt2", "space_group": "P4/mmm", "share_of_atoms": 0.5, "formation_energy_eV_per_atom": -0.12, "structure_is_from": "Alexandria"}, {"formula": "Ni2Pt7", "space_group": "P-31m", "share_of_atoms": 0.375, "formation_energy_eV_per_atom": -0.093, "structure_is_from": "Alexandria"}, {"formula": "NiPt2", "space_group": "I4/mmm", "share_of_atoms": 0.125, "formation_energy_eV_per_atom": -0.125, "structure_is_from": "Alexandria"}], "energy_above_that_mixture_meV_per_atom": 89}, "structure": {"cell": {"a": 4.687, "b": 5.264, "c": 5.445, "alpha": 104.92, "beta": 90.01, "gamma": 116.21}, "sites": [["Ni", "1a", 0, 0, 0], ["Ni", "1a", 0.0035, 0.0019, 0.4957], ["Pd", "1a", 0.0791, 0.4911, 0.8705], ["Pt", "1a", 0.0798, 0.4946, 0.3716], ["Pt", "1a", 0.4866, 0.0029, 0.7488], ["Pt", "1a", 0.4963, 0.0035, 0.249], ["Pt", "1a", 0.5862, 0.508, 0.1252], ["Pt", "1a", 0.5907, 0.5154, 0.6262]], "relaxed_in": "r²SCAN", "before_relaxation": {"source": "a calculated one from the Alexandria database", "space_group": "P1", "cell": {"a": 4.723, "b": 5.293, "c": 5.502, "alpha": 105.06, "beta": 90.07, "gamma": 116.4}, "sites": [["Ni", "1a", 0, 0, 0], ["Ni", "1a", 0.0035, 0.0006, 0.4941], ["Pd", "1a", 0.0872, 0.4908, 0.8681], ["Pt", "1a", 0.0875, 0.4939, 0.3688], ["Pt", "1a", 0.4934, 0.0045, 0.749], ["Pt", "1a", 0.5004, 0.0048, 0.2495], ["Pt", "1a", 0.5967, 0.5126, 0.1236], ["Pt", "1a", 0.5999, 0.518, 0.6246]]}}, "run_times": {"relaxation_and_ground_state": ["The learned potential PET-OMat, first guess at the structure, which DFT may not use (8 atoms): 9 s on 4 vCPUs (AMD EPYC).", "r²SCAN single point (8 atoms, 100 k-points, spin-polarised): 59 s on 4 vCPUs (Intel Xeon).", "r²SCAN single point, 23 runs: from 15 s (8 atoms, 448 k-points, light settings) to 3.2 min (16 atoms, 224 k-points, spin-polarised, light settings) on 16 vCPUs, summing to 28 min.", "r²SCAN relaxation, 5 runs (spin-polarised): from 64 s (8 atoms, 336 k-points, 6 steps) to 2.4 min (8 atoms, 880 k-points, 5 steps) on 16 vCPUs (AMD EPYC), summing to 7.3 min.", "r²SCAN single point with band energies, 2 runs (8 atoms, 880 k-points, bands at 485 k-points, spin-polarised): 1.8 to 3.6 min each on 16 vCPUs.", "r²SCAN single point with density of states (8 atoms, 180 k-points, 1,440-point k-mesh for the density of states, spin-polarised): 49 s on 16 vCPUs (AMD EPYC).", "r²SCAN+SOC single point with density of states (8 atoms, 180 k-points, 1,440-point k-mesh for the density of states): 3.5 min on 16 vCPUs (AMD EPYC).", "Together these used 12 vCPU-hours."]}}